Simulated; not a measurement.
{"formula": "CaNb2N4", "space_group": "Cmcm", "property": "electric field gradients and quadrupole couplings", "method": {"name": "r²SCAN", "program": "dft", "known_error": "In our tests on 74 crystals, 83 quadrupole couplings of various elements lay typically 10% from the measured ones, and within 25% four times in five, though small ones can be far off."}, "notes": ["The gradients are for atoms at rest. Vzz is the tensor's principal value of largest size. A coupling is the size of eQVzz/h, for the isotope's tabulated quadrupole moment Q (Stone, IAEA, INDC(NDS)-0833, 2021). A site's number counts its element's sites in the structure's order."], "values": {"sites": {"Ca": {"Vzz_1e21_V_per_m2": 2.7, "asymmetry": 0.55, "isotope": "43Ca", "quadrupole_coupling_size_MHz": 2.66, "highest_NQR_line_MHz": 0.552}, "Nb": {"Vzz_1e21_V_per_m2": 3.41, "asymmetry": 0.22, "Vzz_axis": "at 89° to its shortest bond (to N)", "isotope": "93Nb", "quadrupole_coupling_size_MHz": 26.4, "highest_NQR_line_MHz": 4.38}, "N1": {"Vzz_1e21_V_per_m2": -2.24, "asymmetry": 0.69, "isotope": "14N", "quadrupole_coupling_size_MHz": 1.11, "highest_NQR_line_MHz": 1.02}, "N2": {"Vzz_1e21_V_per_m2": -2.12, "asymmetry": 0.45, "isotope": "14N", "quadrupole_coupling_size_MHz": 1.05, "highest_NQR_line_MHz": 0.904}, "N3": {"Vzz_1e21_V_per_m2": 1.48, "asymmetry": 0.38, "isotope": "14N", "quadrupole_coupling_size_MHz": 0.732, "highest_NQR_line_MHz": 0.617}}}, "structure": {"cell": {"a": 3.093, "b": 10.309, "c": 10.482}, "sites": [["Ca", "4c", 0, 0.1109, 0.25], ["Nb", "8f", 0, 0.3662, 0.0769], ["N", "4a", 0, 0, 0], ["N", "4c", 0, 0.4392, 0.25], ["N", "8f", 0, 0.257, 0.61]], "relaxed_in": "r²SCAN", "starting_structure": "a guess, made by putting other elements into another crystal's structure, and relaxing or resizing it with learned potentials"}, "ground_state": {"method": "r²SCAN", "program": "dft", "energy_above_hull_meV_per_atom": 0, "magnetic_order": "none"}, "notes_on_the_results": {"notes": ["By Löwdin's projections, Nb's d orbitals hold 3.41 electrons, and dxy + dx²−y² − (dxz + dyz)/2 − dz² is +0.05, with z along the axis of Vzz. These counts move charge from anions to cations, so they compare only between sites with like neighbours, and to about 0.03 electron. A positive imbalance makes Vzz more positive, but uneven p orbitals, which aren't counted, often outweigh it.", "The remaining notes are on the crystal's structure and ground state.", "At its size, the gap in r²SCAN is typically 20 to 40% too narrow, by our tests, and can be under half the real one."]}, "run_times": {"this_property": ["r²SCAN single point with electric field gradients (14 atoms, 240 k-points): 12 s on 4 vCPUs (AMD EPYC).", "r²SCAN single point (14 atoms, 240 k-points): 19 s on 4 vCPUs (AMD EPYC).", "Together these used 2.1 vCPU-minutes."]}}